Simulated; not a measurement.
{"formula": "K2B4O7", "space_group": "P-1", "property": "an error bar on a formation energy", "method": {"name": "BEEF-vdW's ensemble, starting from the crystal as relaxed in r²SCAN", "program": "VASP 6.6.1", "settings": {"compare": "elements"}, "run_in": "BEEF-vdW", "as_run": ["Energies in BEEF-vdW, by VASP. Each spread is one standard deviation over its ensemble of functionals, with the structures and densities held.", "The crystal was relaxed again in BEEF-vdW, and its volume grew by 4.9%."], "by_quantity": ["formation energy: BEEF-vdW, with its ensemble's spread"], "in_general": "The crystal, its elements and competing phases are relaxed in BEEF-vdW, which has an ensemble of variants (Wellendorff et al., 2012). All variants are GGAs with the same dispersion, so their spread misses shared errors. Of our 124 nonmagnetic compounds, 65% had a measured enthalpy within one spread. BEEF-vdW's formation enthalpies averaged 0.18 eV per atom too shallow for insulators, 0.12 for carbides, nitrides and borides, and about right for intermetallics. VASP gives the energies, their parts, forces and stresses, and ASE makes the ensemble's members from the parts. Our own scripts step the structures to their minima, take differences between phases, and work out the members' spread and shares."}, "notes": ["Energies in BEEF-vdW, by VASP. Each spread is one standard deviation over its ensemble of functionals, with the structures and densities held.", "It wasn't set against any competing phase."], "structure": {"cell": {"a": 6.5, "b": 9.599, "c": 10.398, "alpha": 89.38, "beta": 77.34, "gamma": 78.8}, "sites": [["K", "2i", 0.1293, 0.1254, 0.0414], ["K", "2i", 0.1628, 0.5226, 0.1275], ["K", "2i", 0.2474, 1.0035, 0.4053], ["K", "2i", 0.2897, 0.6268, 0.5027], ["B", "2i", 0.0492, 0.1536, 0.7313], ["B", "2i", 0.1684, 0.3006, 0.5461], ["B", "2i", 0.3094, 0.9104, 0.7295], ["B", "2i", 0.3141, 0.3128, 0.7484], ["B", "2i", 0.3672, 0.8084, 0.1577], ["B", "2i", 0.3756, 0.5556, 0.8126], ["B", "2i", 0.3841, 0.2986, 0.3148], ["B", "2i", 0.4437, 0.7775, 0.9059], ["O", "2i", 0.0124, 0.2292, 0.6093], ["O", "2i", 0.1523, 0.8693, 0.1822], ["O", "2i", 0.1555, 0.231, 0.8044], ["O", "2i", 0.1755, 0.0111, 0.677], ["O", "2i", 0.1807, 0.321, 0.4135], ["O", "2i", 0.2689, 0.4454, 0.8312], ["O", "2i", 0.3006, 0.9021, 0.8619], ["O", "2i", 0.3006, 0.3515, 0.6104], ["O", "2i", 0.3286, 0.6552, 0.9138], ["O", "2i", 0.3516, 0.2554, 0.19], ["O", "2i", 0.4557, 0.8148, 0.6395], ["O", "2i", 0.4601, 0.763, 0.2611], ["O", "2i", 0.4729, 0.4326, 0.3006], ["O", "2i", 0.4886, 0.8026, 0.0326]], "relaxed_in": "r²SCAN", "starting_structure": "a measured one from the Crystallography Open Database"}, "values": {"formation_energy_in_BEEF-vdW_in_eV_per_atom": -2.385, "spread_of_the_formation_energy_over_BEEF-vdW's_ensemble_in_eV_per_atom": 0.217}, "notes_on_the_results": {"notes": ["The crystal was relaxed again in BEEF-vdW, and its volume grew by 4.9%.", "Formation energy: −2.385 eV per atom, with a spread of 0.217, from bcc K (space group Im-3m), α-rhombohedral B (space group R-3m) and O₂ molecules."], "on_the_method": {"uncertainty_of_the_calculation": {"formation energy": "0.22 eV per atom"}}}, "run_times": {"this_calculation": ["VASP, BEEF-vdW single point, 2 runs (52 atoms): 2.3 min (12 k-points, light settings) and 12 min (40 k-points) on 32 vCPUs (AMD EPYC).", "The learned potential PET-OMat, finite-difference Hessian to precondition DFT's relaxation (52 atoms): 23 s on 4 vCPUs (Intel Xeon).", "VASP, BEEF-vdW relaxation (52 atoms, 12 k-points, 7 steps): 22 min on 32 vCPUs (AMD EPYC).", "VASP, BEEF-vdW single point with its error ensemble (52 atoms, 40 k-points): 12 min on 32 vCPUs (AMD EPYC).", "VASP, BEEF-vdW single point with its error ensemble, 3 runs: from 21 s (1 atom, 12×12×12 k-mesh) to 4.4 min (2 atoms, 1 k-point, spin-polarised) on 16 vCPUs, summing to 5.3 min.", "Together these used 28 vCPU-hours."]}}